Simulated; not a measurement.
{"formula": "Sr5Pt2Ga5", "space_group": "C2/m", "property": "orbital make-up of the electronic states", "method": {"name": "r²SCAN, with Löwdin's projections of the states", "program": "our DFT code", "known_error": "In our tests on 61 crystals, our DFT code and VASP agreed within 0.05 eV on a centre and 1 point on a share nine times in ten, but another choice of orbitals often changes a share by 10 to 60% of itself, and typically moves a centre by 0.1 eV, or by 0.3 for an early metal's d and 0.7 for a metal's p."}, "notes": ["Our DFT code projects the states on free atoms' orbitals, made orthogonal by Löwdin's method, and our own script averages over energy, so counts and shares are approximate.", "A shell's centre is the mean energy of the middle 80% of its filled states, over all its element's atoms, and its marks are the means around their 10% and 90% points. Its count includes its share of the bonds, so a formally empty shell has one too.", "Energies are from the Fermi level, and states are counted down to −12 eV, or −17 for Ga 4s and Ga 4p. A shell may have gaps between its marks, so its centre is a mean and needn't be a level. Weight in a distant band can pull a mark far out, and the centre too.", "Densities of states are of both spins, and are converged to about 5%, except beside narrow peaks and in dips. Those at the Fermi level are averaged over about 0.1 eV, so beside a steep edge they take in its tail.", "The rest of the states lies in shells that aren't named, such as most elements' outer s, or in no orbital, as between the atoms. Most metals' empty p shells aren't projected on, so their neighbours' counts and shares take in part of that weight.", "The empty d shell of Sr is projected on for the shares, and not for the counts.", "The d shell of Sr is wide enough to take in part of the neighbours' states, so its weight at the Fermi level can be too high.", "These states are calculated without spin–orbit coupling, which would split Pt 5d."], "structure": {"cell": {"a": 16.204, "b": 4.344, "c": 12.075, "beta": 128.38}, "sites": [["Sr", "2a", 0, 0, 0], ["Sr", "4i", 0.3072, 0, 0.4225], ["Sr", "4i", 0.3724, 0, 0.175], ["Pt", "4i", 0.3925, 0, 0.7384], ["Ga", "2c", 0, 0, 0.5], ["Ga", "4i", 0.0622, 0, 0.316], ["Ga", "4i", 0.2929, 0, 0.8362]], "relaxed_in": "r²SCAN", "starting_structure": "a calculated one from the Alexandria database"}, "values": {"filled_shells": {"Pt 5d": {"electrons_per_atom": 9.2, "centre_eV": -3.34, "lower_mark_eV": -4.4, "upper_mark_eV": -2.5}, "Ga 4s": {"electrons_per_atom": 1.6, "centre_eV": -6.01, "lower_mark_eV": -7.6, "upper_mark_eV": -2.2}, "Ga 4p": {"electrons_per_atom": 2.5, "centre_eV": -1.74, "lower_mark_eV": -4.5, "upper_mark_eV": -0.2}}, "states_at_the_fermi_level_per_eV_per_atom": 0.88, "mean_states_per_eV_per_atom_in_ranges_from_the_fermi_level": {"−1.5 to 0 eV": 0.53, "−0.3 to 0 eV": 0.77, "0 to 0.3 eV": 0.8, "0 to 1.5 eV": 0.63}, "shares_at_the_fermi_level_percent": {"Ga 4p": 56, "Sr 4d": 30, "Pt 5d": 6, "Ga 4s": 2, "the rest": 7}, "states_at_the_fermi_level_per_eV_per_atom_of_its_element": {"Sr 4d": 0.62, "Pt 5d": 0.31, "Ga 4s": 0.043, "Ga 4p": 1.18}}, "ground_state": {"method": "r²SCAN", "program": "our DFT code", "energy_above_hull_meV_per_atom": 120, "magnetic_order": "none"}, "notes_on_the_results": {"notes": ["Within 1.5 eV of the Fermi level the density of states, per eV and atom and averaged over about 0.1 eV, is highest (0.88) at the Fermi level. It stays above half of that from −1.08 to +0.72 eV. Within 1.5 eV of the Fermi level it is lowest (0.32) at −1.45 eV."]}, "run_times": {"this_property": ["Our DFT code, r²SCAN single point with density of states, 2 runs (12 atoms, 9×9×9 k-mesh, 16×16×16 k-mesh for the density of states): 11 to 12 min each on 16 vCPUs (AMD EPYC).", "Of these, the runs added for the analysis of the shells (methods run: r²SCAN) used 3.1 vCPU-hours.", "Of these, the runs added for the analysis of the Fermi level (methods run: r²SCAN) used 3.0 vCPU-hours.", "A calculation may also rest on runs that weren't added for it."]}}